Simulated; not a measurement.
{"formula": "K2LiCrH6", "space_group": "P-3m1", "property": "refractive index and optical absorption", "method": {"name": "r²SCAN by independent particles, moved to HSE06's gap, without excitons, local fields, phonons or spin–orbit coupling", "program": "dft", "known_error": "We have no test on magnets, and in our tests on 54 other crystals with direct gaps over 1.2 eV, it missed the refractive index measured below the gap by 3% on average."}, "notes": ["In a magnet one shift for all transitions is crude, and those within an ion's own shell, which colour many such crystals, are missing.", "HSE06 can open a false gap in a magnetic chalcogenide, pnictide or intermetallic compound of V, Cr, Fe, Co or Ni that is really a metal, or make a real gap far too wide: in one of our tests three times the measured one.", "The onsets share the error of HSE06's gap. In our tests on 44 magnetic insulators of 3d metals, HSE06 missed the measured gap, mostly an edge of absorption, by 0.7 eV on average, and was usually too wide.", "The remaining notes are on the crystal's structure and ground state.", "r²SCAN can choose the wrong magnetic order, or give one to a crystal that really has none."], "caution": "Some of these results are doubtful; see the notes after them.", "structure": {"cell": {"a": 5.71, "c": 4.943}, "sites": [["K", "2d", "1/3", "2/3", 0.2673], ["Li", "1a", 0, 0, 0], ["Cr", "1b", 0, 0, 0.5], ["H", "6i", 0.1392, 0.8608, 0.7153]], "relaxed_in": "r²SCAN", "starting_structure": "a calculated one, made by putting other elements into a structure from the Materials Project or the Crystallography Open Database and relaxing it with the learned potential PET-OMat"}, "values": {"refractive_index_at_long_wavelengths": 1.66, "electronic_permittivity": 2.76, "refractive_index_at_589_nm": 1.7, "refractive_index_at_589_nm_by_polarisation": {"across c": 1.67, "along c": 1.73}, "birefringence_at_long_wavelengths": 0.053, "birefringence_at_589_nm": 0.06, "abbe_number": 28, "onset_of_direct_absorption_at_1_per_μm_eV": 5.07, "onset_above_band_gap_eV": 0.31, "onset_of_direct_absorption_at_10_per_μm_eV": 5.7, "direct_absorption_at_589_nm_per_μm": 0, "efficiency_of_an_ideal_solar_cell_0.5_μm_thick_by_direct_absorption_percent": 0.0}, "ground_state": {"method": "r²SCAN", "program": "dft", "energy_above_hull_meV_per_atom": 0, "magnetic_order": "antiferromagnetic"}, "notes_on_the_results": {"notes": ["Every transition is moved up by 1.38 eV, which makes the least direct gap 4.76 eV, as in HSE06. That is also its band gap.", "The transition across r²SCAN's least direct gap is forbidden or nearly so: its Kane energy 2|p|²/m is under 0.01 eV. The first transition at that point whose mean Kane energy is 1 eV or more lies 1.21 eV higher.", "Direct absorption that is under 1 per μm, but can still matter in a thick piece, begins at the least direct gap of 4.76 eV.", "Some polarisation reaches 1 per μm at 5.01 eV, and at 5.32 eV all of them do, a spread of 0.31 eV. By axis, it is first reached at 5.05 eV across c and 5.29 eV along c. In between, the strongest absorption falls back to 0.99 per μm, at 5.22 eV.", "Up to 12 eV, the mean ε₂, smoothed by 0.1 eV, has peaks of 3.9 at 6.1 eV, 4.0 at 6.9 eV, 2.9 at 8.9 eV and 2.8 at 9.6 eV.", "The order of its spins splits polarisations that the given structure makes alike, so the spread of the onsets is unsure, and the birefringence may owe something to that order.", "The remaining notes are on the crystal's structure and ground state.", "Without a U, the gap in r²SCAN of a compound with moments on an open d shell can be several times too narrow."]}, "run_times": {"this_property": ["HSE06 single point with band energies (20 atoms, 24 k-points, bands at 4 k-points, spin-polarised): 31 s on 16 vCPUs (Intel Xeon).", "r²SCAN single point with independent-particle optics (20 atoms, 192 k-points, 111 bands, k·p interpolation between the k-points, spin-polarised): 75 s on 16 vCPUs (Intel Xeon).", "r²SCAN single point with independent-particle optics (20 atoms, 192 k-points, 1 k-point for the optics, 42 empty bands, spin-polarised): 15 s on 16 vCPUs (AMD EPYC).", "Together these used 32 vCPU-minutes."]}}